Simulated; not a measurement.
{"formula": "Zr2TiAgO", "space_group": "P4/mmm", "property": "Bader charges", "method": {"name": "r²SCAN, with Bader's analysis of the density", "program": "our DFT code", "known_error": "In our tests on over 100 crystals, our DFT code's and VASP's mean charges of an element differed by 0.01 e in the median, and by about 0.3 e at most, in perchlorates, where our DFT code's match a calculation with all the electrons."}, "notes": ["A Bader charge is not an oxidation state: in a salt it's usually smaller, and in an alloy it also counts how the atoms share the space.", "Our own script averages the atoms' charges, and gives any maximum of the density on a bond between two like atoms of a non-metal or metalloid to those atoms.", "Electrons between the atoms, as in an electride, count as an atom's unless the density has a maximum there.", "The remaining notes are on the crystal's structure and ground state.", "r²SCAN can give a metal moments that are too large, or that the real one lacks, and can choose the wrong order."], "values": {"mean_charges_e": {"Zr": 1.23, "Ti": 0.89, "Ag": -1.75, "O": -1.59}, "mean_basin_volumes_Å3": {"Zr": 16.2, "Ti": 13.6, "Ag": 26.3, "O": 10.1}}, "structure": {"cell": {"a": 4.512, "c": 4.049}, "sites": [["Zr", "2e", 0, 0.5, 0.5], ["Ti", "1a", 0, 0, 0], ["Ag", "1c", 0.5, 0.5, 0], ["O", "1b", 0, 0, 0.5]], "relaxed_in": "r²SCAN", "starting_structure": "a calculated one from the Alexandria database"}, "ground_state": {"method": "r²SCAN", "program": "our DFT code", "energy_above_hull_meV_per_atom": 103, "magnetic_order": "antiferromagnetic"}, "run_times": {"this_property": ["Our DFT code, r²SCAN single point with Bader charges (10 atoms, 512 k-points, spin-polarised): 53 s on 4 vCPUs (Intel Xeon)."]}}